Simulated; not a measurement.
{"formula": "CdGeO3", "space_group": "R-3", "property": "spin–orbit splittings at the band edges", "method": {"name": "r²SCAN with spin–orbit coupling", "program": "dft", "known_error": "In our tests on 11 semiconductors with no atom heavier than tellurium, r²SCAN's split-off energies were typically 5% under the measured ones (in Carrier and Wei, arXiv:cond-mat/0403409), while its gaps are usually too narrow, and its spin splittings have had only one test against measurement (Sakano et al., arXiv:1205.3005)."}, "notes": ["The bands, and so the gap, were made self-consistent with spin–orbit coupling, with no atom moved.", "The crystal has an inversion, which with time reversal keeps every level twofold, so no band's spins are split.", "Coordinates of k are in the reciprocal axes of the conventional cell.", "The remaining notes are on the crystal's structure and ground state.", "The measured crystal that matches it was made under high pressure, and may be only metastable at normal pressure.", "A real form can lie above another if it is made at high pressure or temperature. DFT can also misrank two forms, as r²SCAN puts rutile above anatase, and hcp Co above bcc.", "The gap of an oxide of Zn, Cd, In or tetravalent Sn in r²SCAN is often half the real one."], "caution": "The crystal's structure or ground state is in some doubt; see the notes after the results.", "values": {"r²SCAN_gap_without_the_coupling_eV": 2.31, "r²SCAN_gap_with_the_coupling_eV": 2.31, "valence_top_at": "near k = (0.2, 0.43, 0.3)", "conduction_bottom_at": "Γ", "valence_spin_splitting_meV": 0, "valence_spin_splitting_coefficient_α_eV_Å": 0, "conduction_spin_splitting_meV": 0, "conduction_spin_splitting_coefficient_α_eV_Å": 0}, "structure": {"cell": {"a": 5.111, "c": 15.016}, "sites": [["Cd", "6c", 0, 0, 0.1336], ["Ge", "6c", 0, 0, 0.3405], ["O", "18f", 0.0103, 0.3933, 0.929]], "relaxed_in": "r²SCAN", "starting_structure": "a measured one from the Crystallography Open Database"}, "ground_state": {"method": "r²SCAN", "program": "dft", "energy_above_hull_meV_per_atom": 12, "magnetic_order": "none"}, "notes_on_the_results": {"notes": ["Without the coupling, neither edge is a threefold level that lies clear of the other bands, so no split-off energy is given.", "The remaining notes are on the crystal's structure and ground state.", "Another structure of this formula, one from the Materials Project in space group I4_1/a, lies 7 meV per atom below the crystal."]}, "run_times": {"this_property": ["r²SCAN+SOC single point with band energies (10 atoms, 98 k-points, with a search for the band edges over many further k-points): 9 s on 16 vCPUs (AMD EPYC)."]}}